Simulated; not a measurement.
{"formula": "Sr6PtP2N", "space_group": "P2_1/c", "property": "electric field gradients and quadrupole couplings", "method": {"name": "r²SCAN+rVV10", "program": "dft", "known_error": "In our tests on 74 crystals, none a known magnet or with a U, 83 quadrupole couplings lay typically 10% from the measured ones, but small ones can be far off, and in four salts with nearly degenerate d orbitals Fe's Mössbauer splittings were mostly 1.6 to 3 times too large."}, "notes": ["The gradients are for atoms at rest. Vzz is the tensor's principal value of largest size. A coupling is the size of eQVzz/h, for the isotope's tabulated quadrupole moment Q (Stone, IAEA, INDC(NDS)-0833, 2021). A site's number counts its element's sites in the structure's order.", "Spin–orbit coupling is left out, which can move the gradients at and beside Pt. In our tests it moved some heavy elements' by next to nothing, and Bi's in Bi₂Se₃ by over half.", "The gradients are those of the magnetic state, whose order, uneven filling of the orbitals or slight distortion can give a site a gradient or an asymmetry that the structure's symmetry forbids. Where it makes a site's atoms differ, the largest is given. An NQR line leaves out the hyperfine field of that order, which would split it.", "The remaining notes are on the crystal's structure and ground state.", "r²SCAN+rVV10 can choose the wrong magnetic order, or give one to a crystal that really has none."], "caution": "Some of these results are doubtful; see the notes after them.", "structure": {"cell": {"a": 7.133, "b": 7.81, "c": 12.388, "beta": 124.03}, "sites": [["Sr", "4e", 0.1374, 0.1727, 0.4354], ["Sr", "4e", 0.2667, 0.7069, 0.4332], ["Sr", "4e", 0.4034, 0.0536, 0.2683], ["Pt", "2a", 0, 0, 0], ["P", "4e", 0.2129, 0.0905, 0.7491], ["N", "2d", 0.5, 0, 0.5]], "relaxed_in": "r²SCAN+rVV10", "starting_structure": "a calculated one from the Alexandria database"}, "values": {"sites": {"Sr1": {"Vzz_1e21_V_per_m2": -9.02, "asymmetry": 0.34, "isotope": "87Sr", "quadrupole_coupling_size_MHz": 66.5, "highest_NQR_line_MHz": 11.0}, "Sr2": {"Vzz_1e21_V_per_m2": -9.25, "asymmetry": 0.17, "isotope": "87Sr", "quadrupole_coupling_size_MHz": 68.2, "highest_NQR_line_MHz": 11.3}, "Sr3": {"Vzz_1e21_V_per_m2": 8.88, "asymmetry": 0.49, "isotope": "87Sr", "quadrupole_coupling_size_MHz": 65.5, "highest_NQR_line_MHz": 10.7}, "Pt": {"Vzz_1e21_V_per_m2": null}, "P": {"Vzz_1e21_V_per_m2": 1.9, "asymmetry": 0.94}, "N": {"Vzz_1e21_V_per_m2": 1.4, "asymmetry": 0.98, "isotope": "14N", "quadrupole_coupling_size_MHz": 0.692, "highest_NQR_line_MHz": 0.687}}}, "ground_state": {"method": "r²SCAN+rVV10", "program": "dft", "energy_above_hull_meV_per_atom": 84, "magnetic_order": "ferromagnetic", "kind_of_order_is_decided_in_this_method": false}, "notes_on_the_results": {"notes": ["In 10²¹ V/m², Vzz comes out as −21.4 (asymmetry 0.31) at Pt. That isn't given as a value, since it's what is left of large parts that cancel, on which our codes have disagreed.", "By Löwdin's projections, N's p orbital along the axis of Vzz holds 1.37 electrons, and the two across it 1.42 each on average. These counts move charge from anions to cations, so they compare only between sites with like neighbours, and to about 0.03 electron. In our tests an imbalance of under 0.2 electron followed the gradient poorly.", "Where the asymmetry is near 1, Vzz's sign and axis say little.", "The remaining notes are on the crystal's structure and ground state.", "The magnetic order is undecided, since a rougher run with opposed spins, which are slight within the atomic spheres, ended near or below parallel spins and wasn't followed up.", "In r²SCAN+rVV10, a gap as narrow as this crystal's is often half the real one, or less."]}, "run_times": {"this_property": ["r²SCAN+rVV10 single point with electric field gradients (20 atoms, 72 k-points, spin-polarised): 67 s on 16 vCPUs (Intel Xeon).", "r²SCAN+rVV10 single point (20 atoms, 72 k-points, spin-polarised): 81 s on 16 vCPUs (Intel Xeon).", "Together these used 39 vCPU-minutes."]}}